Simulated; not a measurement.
{"title": "Selective deposition: binding and first reactions of CoCp₂ [bis(cyclopentadienyl)cobalt] on amorphous Si₃N₄ with 4.3 NH₂ and 4.3 NH per nm²", "notation": "A star marks what is bound to the surface. Cp is cyclopentadienyl.", "series": [{"series": "Selective deposition: CoCp₂ [bis(cyclopentadienyl)cobalt] on each surface", "what_changes": "the surface"}, {"series": "Selective deposition: each precursor on amorphous Si₃N₄ with 4.3 NH₂ and 4.3 NH per nm²", "what_changes": "the precursor"}], "method": {"slab": "The slab was cut from a glass that learned NEP potentials quenched from the melt, and that r²SCAN+rVV10 relaxed to zero stress. Its lower part is held, and the cut bonds there are capped with H. The learned PET-MAD-S 1.6 annealed both the glass and the slab's top, and r²SCAN+rVV10 then chose among several forms. For this record DFT relaxed all but the 39 held atoms of the slab's 105 (Si₃₁N₄₆H₂₈), in a periodic cell of 10.73 by 10.87 Å at 87° (1.16 nm²) that is 30 Å high.", "dft": "Plane-wave PAW DFT in our DFT code, with a cutoff of 510 eV (around which the plane waves fade out), the Γ point alone, Gaussian smearing of 0.01 eV and a dipole correction. Each gas is one molecule in a box, at the same cutoff. Structures were converged on r²SCAN+rVV10's own forces, to 0.03 eV/Å unless a doubt says otherwise, by our optimiser, in which a learned potential only chooses the next point. Each energy is then a single point with a search for lower electronic states, magnetic ones included. The values in HSE06-D3(BJ), optB88-vdW and rev-vdW-DF2 are such single points on r²SCAN+rVV10's structures, and not those methods' own minima or saddles. ωB97M-V was run only where r²SCAN+rVV10 gives the slab a gap of over 1.2 eV in all the states concerned.", "search_for_poses": "Poses of the whole molecule were proposed by the learned potential PET-MAD-S 1.6.0 and another learned potential, from 240 starts and by brief heating. DFT relaxed 7 of the lowest. The bound state is the lowest that stayed whole, of those and of the reactions' own starts, and a lower one may exist.", "search_for_reactions": "The sorts of reaction were chosen by rule, from the molecule's groups and the face's sites. Each was searched with the potential PET-MAD (PET-MAD-S 1.6, learned from r²SCAN without spin), with D3(BJ) added, from many docked starts at a few sites of each kind and from the lowest poses, by climbing from half-made bonds and by driving them. A second search with a learned potential proposed further paths. DFT followed the likeliest paths of the likeliest sorts, going by their tops and by how firmly their products are held. A product is its own path's, and a lower one may lie at another site. A saddle has a negative curvature in DFT, and was followed down on both sides. No barrier was searched for between the gas, the bound state and a path's own start. A lower path, or another reaction altogether, may exist.", "warnings": "The optimiser's points go through the program's interface for dynamics, which can warn of a trajectory's energy whenever the search jumps to an unrelated structure. A real change of electronic state at a given structure shows against its single point, and is then listed as a doubt.", "states": "All of these are r²SCAN+rVV10's, unless a key names another method. An atom's number is its place in the cell, and a bonded neighbour is any atom within about 1.3 times the sum of the covalent radii, which at a saddle can be a mere contact. Energies count from the surface before the step, with any arriving gas far away. An imaginary wavenumber is from DFT's curvature along a direction that the optimiser's model gave, so its size is a lower limit. Atoms' moments are Hirshfeld's. A slab's gap and edges are those of the whole thin slab at its k-points, surface states and underside included, so they aren't the material's own. Where a molecule has no bound empty level, its LUMO is a state of its box. The dipole is the whole cell's, and is positive where its positive end is on top. Lists of vibrations hold the other atoms still, and so can give a smaller imaginary one. Positions are those of the molecule and the atoms that hold it, with the vacuum along +z."}, "known_errors": ["This method's transition states missed our check against measurements: r²SCAN+rVV10 put 18 of 19, mostly of small molecules on silicon and metals, lower against the gas than experiments do, and was off by 0.38 eV on average (76% of their mean size, or 3.7 decades in a rate at 250 °C), and rev-vdW-DF2 by 0.30 eV (59%). A second check judged r²SCAN+rVV10's mean errors by pass marks that we fixed beforehand. Its measurements are mostly of small molecules, and its desorptions mostly of weakly bound ones, near 200 K. The 55 free-energy barriers to desorption from metals were 22% off, mostly too high, which passes, but is no better than guessing one value for all (rev-vdW-DF2 was 30% off, mostly too low, and misses). Without Au and Ag r²SCAN+rVV10's error is 32%, which would miss. The 31 on bare oxides and graphite were 18% off, which passes (rev-vdW-DF2 was 29% off, and misses). The 20 prefactors of desorption were 1.5 decades off, mostly too high, which only just passes, but is no better than guessing one value for all. The 16 free-energy barriers to a first reaction on metals were 26% off, mostly too low, which misses (rev-vdW-DF2 was 26% off, mostly too low, and misses). The 14 free-energy barriers to a layer's decomposition on metals were 51% off, mostly too high, which misses, and is no better than guessing one value for all (rev-vdW-DF2 was 50% off, and misses). The worst was four times too high, in a perfect layer that left its fragments no free site, and 3 more layers gave no value. The 10 chances that a precursor reacts at a collision were 4.2 decades off, too high in 8, which misses, and is no better than guessing one value for all (rev-vdW-DF2 was 4.0 decades off, too high in 8, and misses). About half of those references are our estimates from the dose that saturates a face, whereas the calculation is for its best site. The 12 chances that H₂ or CH₄ reacts at a collision with a metal were 1.6 decades off, too high in 12, which passes (rev-vdW-DF2 was 1.0 decades off, too high in 10, and passes). The 43 full layers' densities were 27% off, which misses. On metals the outcome was right for 42 of 43 molecules that react on heating, and 18 of 27 that leave whole, which misses. Another 5 of its slowest cases hadn't ended. No rate was checked for a precursor of Mo, Ru or Hf, on a native oxide, or for any precursor on a layer.", "In r²SCAN+rVV10, 39 bound states moved by 0.02 eV on average (1% of the binding), and by 0.2 eV at most. The tops of 34 fastest reactions moved by 0.11 eV (11% of the barrier): four were lower by 0.1 to 0.5 eV, and three were higher, the worst by 0.8 and 1.2 eV. Once a slower reaction's top fell by 0.5 eV, which made it the fastest. Both searches share their potentials and their rules for sites, so they can miss the same path.", "Four cases with cobalt's spin, three of them on its oxide, were repeated in VASP as r²SCAN+rVV10 single points. Of their 14 energies, 12 agree within 0.03 eV (by 1% of their mean size, on average). The other two are 0.4 and 1.1 eV higher in VASP (32% and 24%), which kept another spin in the first, and probably another electronic state in the second. Two repeats on the metal didn't finish.", "Outside the rates, energies are electronic ones, extrapolated to no smearing, with no zero-point, thermal or entropy terms and no spin–orbit coupling. They hold for this slab and coverage, and the slab's size wasn't varied for this case.", "The face is one ideal slab, without steps, defects or impurities other than any that its description names, and it carries one such molecule in each cell.", "These are calculated steps on ideal slabs, and no forecast of whether or where a film grows, even where the methods agree. A rule that we built on such steps called 22 of 50 published cases of selective deposition rightly (44%), where always saying “no selectivity” gets 25.", "The Si₃N₄ slab isn't in its lowest form. The values here count from the slab as it was prepared, unless they say otherwise."], "doubts": ["This is one patch of 1.2 nm² of one glass, whose sites differ from each other and from other patches'. Its top has tetrahedra that share an edge, which may be unusually reactive."], "binding": {"value": {"quantity": "adsorption energy, which is negative where it binds. With its sign turned it's the barrier to desorption, if none lies in the way of adsorption", "eV": {"r²SCAN+rVV10": -0.74, "HSE06-D3(BJ)": -0.79, "optB88-vdW": -0.83, "rev-vdW-DF2": -0.63}, "agreement": "The slab's 4 methods with dispersion agree on the sign, and span 0.20 eV, or 27% of r²SCAN+rVV10's value."}, "relaxed_poses_above_the_lowest_in_r²SCAN+rVV10_eV": "0.00, 0.00, 0.00, 0.01, 0.02, 0.07, 0.51. These are the relaxations' own energies, before any search for a lower magnetic state.", "held_by": "no bond or hydrogen bond, going by distances", "shortest_distances_Å": {"its H to the face's H": 2.15}, "states": {"the surface alone": {"bonded_neighbours_Å": {"Si59": "N55 1.70, N49 1.73, N50 1.73, N72 1.75, Si69 2.41", "H87": "N68 1.01"}, "bader_charges_e": {"Si59": 3.2, "H87": 0.39}, "gap_eV": {"r²SCAN+rVV10": 3.77, "HSE06-D3(BJ)": 4.4}, "band_edges_from_the_vacuum_eV": {"r²SCAN+rVV10": {"highest_filled": -4.53, "lowest_empty": -0.76}, "HSE06-D3(BJ)": {"highest_filled": -5.15, "lowest_empty": -0.75}}, "dipole_e_Å": 0.48}, "the free molecule": {"bonded_neighbours_Å": {"Co106": "10 C at 2.06 to 2.12", "H126": "C121 1.08"}, "bader_charges_e": {"Co106": 0.79, "H126": 0.04}, "moments_muB": {"molecule": 1.0, "Co106": 0.81}, "homo_lumo_gap_eV": {"r²SCAN+rVV10": 0.87, "HSE06-D3(BJ)": 2.43}}, "the bound molecule": {"bonded_neighbours_Å": {"Si59": "N55 1.70, N49 1.72, N50 1.73, N72 1.75, Si69 2.41", "H87": "N68 1.01", "Co106": "10 C at 2.05 to 2.13", "H126": "C121 1.08"}, "bader_charges_e": {"Si59": 3.2, "H87": 0.39, "Co106": 0.78, "H126": 0.08, "sum over the atoms from the gas": -0.01}, "moments_muB": {"cell": 1.0, "Co106": 0.82}, "gap_eV": {"r²SCAN+rVV10": 0.88, "HSE06-D3(BJ)": 2.42}, "dipole_e_Å": 0.54}}, "vibrations": {"method": "r²SCAN+rVV10, harmonic, with imaginary wavenumbers written as negative", "moving_atoms": "C10H10Co", "zero_point_energy_less_the_reactants_eV": 0.04, "wavenumbers_per_cm": [3235, 3234, 3225, 3224, 3218, 3210, 3208, 3204, 3202, 3190, 1461, 1458, 1428, 1426, 1377, 1362, 1357, 1330, 1278, 1273, 1131, 1129, 1072, 1065, 1060, 1050, 1030, 1025, 1004, 997, 925, 909, 907, 898, 877, 855, 847, 842, 838, 813, 791, 788, 787, 757, 606, 600, 594, 407, 398, 345, 328, 284, 224, 163, 156, 142, 85, 79, 61, 47, 41, 25, 20]}, "positions_Å": "N49 11.11 7.06 11.75; N50 11.70 9.68 11.60; N55 8.96 8.87 12.38; Si59 10.64 8.58 12.41; N68 7.97 11.25 12.90; Si69 12.87 9.37 12.83; N72 11.59 8.82 13.86; H87 7.80 10.68 13.72; Co106 9.51 8.01 17.17; C107 8.68 6.09 16.81; C108 9.09 6.27 18.17; C109 10.51 6.45 18.20; C110 10.95 6.52 16.86; C111 9.81 6.30 16.00; H112 7.67 5.89 16.48; H113 8.45 6.21 19.04; H114 11.12 6.60 19.08; H115 11.96 6.70 16.53; H116 9.83 6.28 14.92; C117 8.11 9.56 16.77; C118 8.55 9.55 18.13; C119 9.96 9.83 18.16; C120 10.40 9.86 16.82; C121 9.25 9.69 15.96; H122 7.09 9.40 16.44; H123 7.92 9.42 19.00; H124 10.57 9.90 19.04; H125 11.41 9.98 16.47; H126 9.30 9.66 14.88"}, "reactions": [{"sort": "exchange of its C₅H₅ with the face's N–H", "equation": "N–H* + CoCp₂ → N–Co(C₅H₅)* + CpH", "reacting_bonds": {"where_the_path's_search_began": "at an NH₂ bonded to one Si, with that group's own hydrogen", "bonds_to_form": ["H102–C107", "Co106–N100"], "bonds_to_break": ["N100–H102"], "bonds_free_to_break_or_stay": ["Co106–C107", "Co106–C108", "Co106–C109", "Co106–C110", "Co106–C111"]}, "outcome": "Two saddles were found on the path. Another proposed path has a saddle 0.25 eV lower in r²SCAN+rVV10, but was passed over, as its product was poorer or its other stages higher or not found. The product has a lower form, which a learned potential found and DFT relaxed, and the way to it wasn't calculated.", "doubts": ["Some of these results are doubtful; see the notes after them."], "values": [{"quantity": "barrier, from the bound molecule to the highest saddle", "eV": {"r²SCAN+rVV10": 1.44, "HSE06-D3(BJ)": 1.48, "optB88-vdW": 1.35, "rev-vdW-DF2": 1.43}, "agreement": "The slab's 4 methods with dispersion span 0.13 eV, or 9% of r²SCAN+rVV10's value."}, {"quantity": "energy of the highest saddle, from the reactants apart", "eV": {"r²SCAN+rVV10": 0.7, "HSE06-D3(BJ)": 0.69, "optB88-vdW": 0.52, "rev-vdW-DF2": 0.8}, "agreement": "The slab's 4 methods with dispersion agree on the sign, and span 0.28 eV, or 40% of r²SCAN+rVV10's value."}, {"quantity": "reaction energy with all the products on the surface, from the reactants apart", "eV": {"r²SCAN+rVV10": -0.21, "HSE06-D3(BJ)": -0.13, "optB88-vdW": -0.42, "rev-vdW-DF2": -0.12}, "agreement": "The slab's 4 methods with dispersion agree on the sign, and span 0.30 eV, or 143% of r²SCAN+rVV10's value."}, {"quantity": "reaction energy with the by-product in the gas, from the reactants apart", "eV": {"r²SCAN+rVV10": 1.27, "HSE06-D3(BJ)": 0.7, "optB88-vdW": 1.47, "rev-vdW-DF2": 1.72}, "agreement": "The slab's 4 methods with dispersion agree on the sign, and span 1.02 eV, or 80% of r²SCAN+rVV10's value."}, {"quantity": "the same, with the product in its settled form", "eV": {"r²SCAN+rVV10": 1.08, "HSE06-D3(BJ)": 0.51, "optB88-vdW": 1.32, "rev-vdW-DF2": 1.57}, "agreement": "The slab's 4 methods with dispersion agree on the sign, and span 1.06 eV, or 98% of r²SCAN+rVV10's value."}, {"quantity": "desorption energy of the by-product, which includes the surface's relaxation afterwards, with no barrier searched for", "eV": {"r²SCAN+rVV10": 1.48, "HSE06-D3(BJ)": 0.83, "optB88-vdW": 1.89, "rev-vdW-DF2": 1.84}, "agreement": "The slab's 4 methods with dispersion agree on the sign, and span 1.06 eV, or 72% of r²SCAN+rVV10's value."}], "notes": ["HSE06-D3(BJ)'s values are less sure, since the program warned of the settled product (dispersion reference change).", "In HSE06-D3(BJ) the atoms' moments differ much from r²SCAN+rVV10's in saddle 1."], "states": [{"state": "the path's start", "is": "a minimum", "energy_eV": -0.53, "lengths_Å": {"H102–C107": 2.58, "Co106–N100": 3.92, "N100–H102": 1.01, "Co106–C107": 2.09, "Co106–C108": 2.1, "Co106–C109": 2.11, "Co106–C110": 2.05, "Co106–C111": 2.13}, "bonded_neighbours_Å": {"N100": "H101 1.01, H102 1.01, Si64 1.73", "H102": "N100 1.01", "Co106": "10 C at 2.05 to 2.13", "C107": "H112 1.08, C111 1.41, C108 1.44, Co106 2.09", "C108": "H113 1.08, C109 1.41, C107 1.44, Co106 2.10", "C109": "H114 1.08, C108 1.41, C110 1.44, Co106 2.11", "C110": "H115 1.08, C111 1.42, C109 1.44, Co106 2.05", "C111": "H116 1.08, C107 1.41, C110 1.42, Co106 2.13"}, "bader_charges_e": {"N100": -1.56, "H102": 0.39, "Co106": 0.78, "C107": -0.14, "C108": -0.12, "C109": -0.1, "C110": -0.14, "C111": -0.1, "sum over the atoms from the gas": -0.01}, "moments_muB": {"cell": 1.0, "Co106": 0.82}, "gap_eV": {"r²SCAN+rVV10": 0.84, "HSE06-D3(BJ)": 2.38}, "dipole_e_Å": 0.49}, {"state": "saddle 1", "is": "a saddle", "energy_eV": 0.49, "lengths_Å": {"H102–C107": 2.26, "Co106–N100": 2.72, "N100–H102": 1.01, "Co106–C107": 2.71, "Co106–C108": 2.8, "Co106–C109": 2.42, "Co106–C110": 2.02, "Co106–C111": 2.22}, "angles_deg": {"N100–H102–C107": 147, "Co106–C107–H102": 64, "H102–N100–Co106": 76, "C107–Co106–N100": 71, "C108–Co106–N100": 67, "C109–Co106–N100": 92, "C110–Co106–N100": 121, "C111–Co106–N100": 101}, "imaginary_wavenumber_per_cm": 110, "bonded_neighbours_Å": {"N100": "H101 1.01, H102 1.01, Si64 1.73", "H102": "N100 1.01", "Co106": "C118 2.02, C110 2.02, C117 2.08, C121 2.13, C119 2.13, C120 2.16, C111 2.22", "C107": "H112 1.08, C111 1.41, C108 1.42", "C108": "H113 1.08, C109 1.40, C107 1.42", "C109": "H114 1.08, C108 1.40, C110 1.43", "C110": "H115 1.08, C109 1.43, C111 1.44, Co106 2.02", "C111": "H116 1.08, C107 1.41, C110 1.44, Co106 2.22"}, "bader_charges_e": {"N100": -1.56, "H102": 0.4, "Co106": 0.82, "C107": -0.11, "C108": -0.09, "C109": -0.11, "C110": -0.15, "C111": -0.14}, "moments_muB": {"cell": 1.0, "Co106": 0.95}, "gap_eV": {"r²SCAN+rVV10": 0.84, "HSE06-D3(BJ)": 2.24}, "dipole_e_Å": 0.29}, {"state": "intermediate 1", "is": "a minimum", "energy_eV": -0.23, "lengths_Å": {"H102–C107": 2.2, "Co106–N100": 2.0, "N100–H102": 1.03, "Co106–C107": 3.22, "Co106–C108": 3.52, "Co106–C109": 2.97, "Co106–C110": 2.11, "Co106–C111": 2.36}}, {"state": "saddle 2", "is": "a saddle", "energy_eV": 0.7, "lengths_Å": {"H102–C107": 1.27, "Co106–N100": 1.95, "N100–H102": 1.5, "Co106–C107": 3.03, "Co106–C108": 3.43, "Co106–C109": 2.96, "Co106–C110": 2.13, "Co106–C111": 2.24}, "angles_deg": {"N100–H102–C107": 151, "Co106–C107–H102": 55, "H102–N100–Co106": 93, "C107–Co106–N100": 61, "C108–Co106–N100": 64, "C109–Co106–N100": 83, "C110–Co106–N100": 104, "C111–Co106–N100": 87}, "imaginary_wavenumber_per_cm": 969, "bonded_neighbours_Å": {"N100": "H101 1.02, Si64 1.73, Co106 1.95", "H102": "C107 1.27", "Co106": "N100 1.95, C121 2.06, C120 2.08, C118 2.09, C117 2.10, C110 2.13, C119 2.13, C111 2.24", "C107": "H112 1.09, H102 1.27, C108 1.46, C111 1.46", "C108": "H113 1.08, C109 1.37, C107 1.46", "C109": "H114 1.08, C108 1.37, C110 1.45", "C110": "H115 1.08, C111 1.41, C109 1.45, Co106 2.13", "C111": "H116 1.08, C110 1.41, C107 1.46, Co106 2.24"}, "bader_charges_e": {"N100": -1.59, "H102": 0.3, "Co106": 0.88, "C107": -0.15, "C108": -0.05, "C109": -0.07, "C110": -0.13, "C111": -0.13}, "moments_muB": {"cell": 1.0, "Co106": 0.95}, "gap_eV": {"r²SCAN+rVV10": 1.89, "HSE06-D3(BJ)": 3.38}, "dipole_e_Å": 0.44}, {"state": "the path's end", "is": "a minimum", "energy_eV": -0.21, "lengths_Å": {"H102–C107": 1.09, "Co106–N100": 1.84, "N100–H102": 2.93, "Co106–C107": 3.07, "Co106–C108": 3.46, "Co106–C109": 3.02, "Co106–C110": 2.08, "Co106–C111": 2.04}, "bonded_neighbours_Å": {"N100": "H101 1.02, Si64 1.72, Co106 1.84", "H102": "C107 1.09", "Co106": "N100 1.84, C111 2.04, C110 2.08, C118 2.09, C120 2.09, C121 2.12, C119 2.12, C117 2.14", "C107": "H102 1.09, H112 1.10, C108 1.50, C111 1.51", "C108": "H113 1.08, C109 1.35, C107 1.50", "C109": "H114 1.08, C108 1.35, C110 1.46", "C110": "H115 1.08, C111 1.42, C109 1.46, Co106 2.08", "C111": "H116 1.08, C110 1.42, C107 1.51, Co106 2.04"}, "bader_charges_e": {"N100": -1.61, "H102": 0.02, "Co106": 0.91, "C107": 0.03, "C108": -0.07, "C109": -0.04, "C110": -0.12, "C111": -0.12}, "moments_muB": {"cell": 1.0, "Co106": 0.85, "N100": 0.11}, "gap_eV": {"r²SCAN+rVV10": 1.98, "HSE06-D3(BJ)": 3.47}, "dipole_e_Å": 0.59}, {"state": "the surface after the step", "is": "a minimum", "lengths_Å": {"Co106–N100": 1.83}, "bonded_neighbours_Å": {"N100": "H101 1.02, Si64 1.72, Co106 1.83", "Co106": "N100 1.83, C118 2.12, C117 2.16, C119 2.18, C121 2.24, C120 2.25"}, "bader_charges_e": {"N100": -1.67, "Co106": 0.97}, "moments_muB": {"cell": 3.0, "Co106": 2.49, "N100": 0.16}, "gap_eV": {"r²SCAN+rVV10": 1.09, "HSE06-D3(BJ)": 2.86}, "band_edges_from_the_vacuum_eV": {"r²SCAN+rVV10": {"highest_filled": -4.46, "lowest_empty": -3.37}, "HSE06-D3(BJ)": {"highest_filled": -5.03, "lowest_empty": -2.18}}, "dipole_e_Å": 0.53}, {"state": "the leaving gas", "is": "a molecule of C₅H₆", "lengths_Å": {"H102–C107": 1.1}, "bonded_neighbours_Å": {"H102": "C107 1.10", "C107": "H102 1.10, H112 1.10, C108 1.50, C111 1.50", "C108": "H113 1.08, C109 1.35, C107 1.50", "C109": "H114 1.08, C108 1.35, C110 1.46", "C110": "H115 1.08, C111 1.35, C109 1.46", "C111": "H116 1.08, C110 1.35, C107 1.50"}, "bader_charges_e": {"H102": 0.03, "C107": 0.02, "C108": -0.05, "C109": -0.04, "C110": -0.04, "C111": -0.05}, "homo_lumo_gap_eV": {"r²SCAN+rVV10": 4.15, "HSE06-D3(BJ)": 5.0}}, {"state": "the settled product", "bonded_neighbours_Å": {"N100": "H101 1.01, Si64 1.70, Co106 1.85", "Co106": "N100 1.85, C121 2.10, C120 2.16, C117 2.18, C119 2.30, C118 2.31"}, "bader_charges_e": {"N100": -1.71, "Co106": 1.0}, "moments_muB": {"cell": 3.0, "Co106": 2.44, "N100": 0.14}, "gap_eV": {"r²SCAN+rVV10": 1.46, "HSE06-D3(BJ)": 3.28}, "dipole_e_Å": 0.32}], "vibrations_at_its_top": {"method": "r²SCAN+rVV10, harmonic, with imaginary wavenumbers written as negative", "moving_atoms": "C10H12CoN", "zero_point_energy_less_the_reactants_eV": -0.04, "wavenumbers_per_cm": [3466, 3238, 3228, 3221, 3214, 3211, 3206, 3202, 3193, 3183, 3146, 1553, 1511, 1466, 1435, 1423, 1390, 1372, 1369, 1323, 1291, 1281, 1242, 1138, 1111, 1081, 1075, 1068, 1064, 1038, 1018, 1008, 1004, 997, 959, 921, 916, 908, 876, 870, 847, 840, 836, 814, 812, 790, 781, 765, 754, 716, 654, 602, 597, 584, 517, 382, 360, 347, 317, 303, 215, 199, 170, 130, 122, 98, 80, 65, 53, 47, 36, -965]}, "positions_Å": {"saddle 2": "Si64 7.89 7.49 12.59; N100 7.03 7.50 14.09; H101 6.76 8.47 14.25; H102 5.78 6.68 14.17; Co106 7.60 6.98 15.87; C107 4.91 6.04 14.85; C108 4.21 7.20 15.38; C109 4.79 7.60 16.55; C110 5.79 6.62 16.93; C111 5.83 5.63 15.92; H112 4.40 5.32 14.22; H113 3.45 7.74 14.83; H114 4.54 8.48 17.13; H115 6.14 6.50 17.94; H116 6.28 4.65 16.01; C117 8.78 7.90 17.35; C118 8.67 6.50 17.61; C119 9.25 5.79 16.52; C120 9.65 6.74 15.56; C121 9.35 8.05 16.07; H122 8.42 8.69 18.00; H123 8.24 6.05 18.49; H124 9.31 4.71 16.42; H125 10.06 6.50 14.59; H126 9.56 8.98 15.55", "the surface after the step": "Si64 7.89 7.49 12.56; N100 6.93 7.49 14.00; H101 6.07 6.95 13.91; Co106 7.55 7.49 15.72; C117 8.50 8.55 17.34; C118 8.06 7.26 17.77; C119 8.81 6.29 17.04; C120 9.70 6.99 16.18; C121 9.51 8.38 16.36; H122 8.13 9.50 17.71; H123 7.32 7.05 18.53; H124 8.71 5.22 17.11; H125 10.34 6.52 15.44; H126 10.01 9.16 15.80"}, "notes_on_the_results": {"doubts": ["The total spin changes between the path's end and the products apart. The crossing between the spin states wasn't calculated, and may lie higher or slow the step.", "The program warned of the electronic state or energy of the surface after the step (changed spin)."]}}], "rates": {"about": "Rates are by transition-state theory, from each named method's energies on r²SCAN+rVV10's structures, with a value for each temperature. The spread is the range of the methods' logarithms. rev-vdW-DF2 and optB88-vdW are close kin, so their agreement shows little. Gases are ideal, with their translation, rigid rotation, symmetry number and spin. Calculated vibrations are r²SCAN+rVV10's harmonic ones, of the whole molecule and of the surface's light atoms that it engages. A small imaginary one counts as real, and any under 50 cm⁻¹ is raised to that. Every site is taken to cover 0.2 nm², to match the calculated one, to ignore its neighbours and to trap each molecule that strikes it while it's empty. Desorption follows from that by detailed balance. “At once” marks a constant over kT/h, about 10¹³ s⁻¹, where this theory fails and no spread is given. A reaction's rate is how fast an unreacted site is converted for good, if that were its only reaction. A product can fall back until its by-product leaves, or until a further step uses it up, which is assumed to take a second. Only the time that a site spends unreacted is counted, so a rate can exceed that step's. The rate includes the wait for a molecule, so it can't exceed the collisions, and methods that all reach that limit may still differ on the barrier. Tunnelling, other conformers and a weakly bound molecule's free gliding are left out, so the spread isn't the whole error. These are single steps on an ideal face, and not rates of growth.", "celsius": [150, 250, 350, 450], "gas_pressure_Pa": 10, "log10_collisions_with_a_site_per_second": [4.3, 4.2, 4.2, 4.2], "the_whole_molecule": {"vibrations": "calculated", "entropy_of_adsorption_J_per_mol_K_at_250_C_and_1_bar": -170, "desorption": {"log10_prefactor_per_second_at_250_C": 16.9, "arrhenius_activation_energy_eV_at_250_C": {"r²SCAN+rVV10": 0.62, "rev-vdW-DF2": 0.52, "optB88-vdW": 0.71, "HSE06-D3(BJ)": 0.67}, "log10_rate_constant_per_second": {"r²SCAN+rVV10": [9.4, 10.9, 11.8, 12.5], "rev-vdW-DF2": [10.7, 11.9, 12.7, "at once"], "optB88-vdW": [8.3, 10.0, 11.1, 11.8], "HSE06-D3(BJ)": [8.8, 10.4, 11.4, 12.1], "spread": [2.4, 1.9, 1.6, null]}}, "log10_share_of_sites_taken_if_it_did_not_react": {"r²SCAN+rVV10": [-5.2, -6.6, -7.6, -8.3], "rev-vdW-DF2": [-6.4, -7.6, -8.5, -9.1], "optB88-vdW": [-4.1, -5.8, -6.9, -7.7], "HSE06-D3(BJ)": [-4.5, -6.1, -7.2, -8.0], "spread": [2.3, 1.8, 1.6, 1.4]}}, "reactions": [{"equation": "N–H* + CoCp₂ → N–Co(C₅H₅)* + CpH", "vibrations": "calculated", "over_its_transition_state_from_the_bound_molecule": {"log10_prefactor_per_second_at_250_C": 11.4, "arrhenius_activation_energy_eV_at_250_C": {"r²SCAN+rVV10": 1.33, "rev-vdW-DF2": 1.32, "optB88-vdW": 1.24, "HSE06-D3(BJ)": 1.37}, "log10_rate_constant_per_second": {"r²SCAN+rVV10": [-4.4, -1.3, 0.7, 2.2], "rev-vdW-DF2": [-4.3, -1.3, 0.7, 2.2], "optB88-vdW": [-3.4, -0.5, 1.4, 2.8], "HSE06-D3(BJ)": [-4.9, -1.8, 0.4, 1.9], "spread": [1.5, 1.3, 1.0, 0.9]}}, "log10_reverse_rate_constant_per_second": {"r²SCAN+rVV10": [4.1, 5.9, 7.2, 8.1], "rev-vdW-DF2": [4.0, 5.8, 7.1, 8.0], "optB88-vdW": [3.7, 5.6, 6.9, 7.8], "HSE06-D3(BJ)": [5.2, 6.8, 7.9, 8.7], "spread": [1.5, 1.2, 1.0, 0.9]}, "desorption_of_its_by_product": {"log10_prefactor_per_second_at_250_C": 19.3, "arrhenius_activation_energy_eV_at_250_C": {"r²SCAN+rVV10": 1.34, "rev-vdW-DF2": 1.71, "optB88-vdW": 1.76, "HSE06-D3(BJ)": 0.7}, "log10_rate_constant_per_second": {"r²SCAN+rVV10": [3.3, 6.4, 8.4, 9.9], "rev-vdW-DF2": [-1.1, 2.9, 5.5, 7.4], "optB88-vdW": [-1.7, 2.3, 5.0, 7.0], "HSE06-D3(BJ)": [10.9, 12.6, "at once", "at once"], "spread": [12.6, 10.3, null, null]}}, "log10_chance_that_a_colliding_molecule_reacts_before_it_leaves": {"r²SCAN+rVV10": [-14.7, -12.4, -11.1, -10.3], "rev-vdW-DF2": [-19.0, -16.2, -13.5, -11.7], "optB88-vdW": [-15.4, -13.8, -11.5, -10.0], "HSE06-D3(BJ)": [-13.7, -12.1, -11.0, -10.2], "spread": [5.3, 4.1, 2.5, 1.7]}, "log10_rate_per_site_per_second": {"r²SCAN+rVV10": [-10.4, -8.1, -7.0, -6.1], "rev-vdW-DF2": [-14.7, -11.9, -9.3, -7.6], "optB88-vdW": [-11.1, -9.5, -7.3, -5.8], "HSE06-D3(BJ)": [-9.4, -7.9, -6.9, -6.1], "spread": [5.3, 4.0, 2.4, 1.8]}}]}, "run_times": ["placing of the adsorbate's starts, by geometry alone: 4 s on 4 vCPUs (Intel Xeon).", "relaxations with a learned potential, and not DFT, 2 runs (126 atoms): 2 to 46 s each on one shared H100.", "anneals by molecular dynamics, and relaxations with a learned potential, and not DFT, 2 runs (115 to 126 atoms): 33 to 63 s each on one shared H100.", "search for poses with the learned potential PET-MAD-S 1.6.0 and D3 (126 atoms): 2,294 s on 16 vCPUs (AMD EPYC).", "r²SCAN+rVV10 relaxation in our DFT code, with the learned potential PET-MAD choosing the steps, 12 runs (105 to 126 atoms): 33 to 1,125 s each on 16 vCPUs (AMD EPYC, Intel Xeon).", "r²SCAN+rVV10 single point in our DFT code, with a search for lower electronic states, 11 runs (105 to 126 atoms): 37 to 530 s each on 16 vCPUs (AMD EPYC, Intel Xeon).", "r²SCAN+rVV10 relaxation of a molecule in our DFT code, with the learned potential PET-MAD choosing the steps (21 atoms): 66 s on 16 vCPUs (AMD EPYC).", "r²SCAN+rVV10 single point of a molecule in our DFT code, with a search for lower electronic states (21 atoms): 39 s on 16 vCPUs (AMD EPYC).", "search for the step's paths with the learned potential PET-MAD and D3(BJ) (126 atoms): 3,500 s on 32 vCPUs (AMD EPYC).", "first guesses at the step's saddles with the learned potential PET-MAD and D3(BJ) (126 atoms): 413 s on 16 vCPUs (Intel Xeon).", "searches for saddles and their ends with a learned potential, and not DFT, 3 runs (126 atoms): 15 to 606 s each on one shared H100.", "turning groups about their bonds, with no energies: 3 s on 4 vCPUs (Intel Xeon).", "checks of the proposed structures with the learned potential PET-MAD and D3(BJ) (126 atoms): 1,719 s on 8 vCPUs (Intel Xeon).", "r²SCAN+rVV10 search for saddles and their ends in our DFT code, with the learned potential PET-MAD choosing the steps (126 atoms): 3,955 s on 32 vCPUs (Intel Xeon).", "r²SCAN+rVV10 search for saddles and their ends in our DFT code, with the learned potential PET-MAD choosing the steps, 2 runs (126 atoms): 3,088 to 3,314 s each on 16 vCPUs (AMD EPYC).", "r²SCAN+rVV10 relaxation of a molecule in our DFT code, with the learned potential PET-MAD choosing the steps (11 atoms): 19 s on 8 vCPUs (AMD EPYC).", "r²SCAN+rVV10 single point of a molecule in our DFT code, with a search for lower electronic states (11 atoms): 52 s on 8 vCPUs (Intel Xeon).", "rev-vdW-DF2 single point in our DFT code, with a search for lower electronic states, 3 runs (105 to 126 atoms): 24 to 106 s each on 16 vCPUs (AMD EPYC).", "optB88-vdW single point in our DFT code, with a search for lower electronic states, 3 runs (105 to 126 atoms): 27 to 178 s each on 16 vCPUs (AMD EPYC, Intel Xeon).", "HSE06-D3(BJ) single point in our DFT code, with a search for lower electronic states, 2 runs (115 to 126 atoms): 328 to 478 s each on 16 vCPUs (AMD EPYC).", "ωB97M-V single point in our DFT code, with a search for lower electronic states (115 atoms): 3,602 s on 16 vCPUs (Intel Xeon).", "rev-vdW-DF2 single point of a molecule in our DFT code, with a search for lower electronic states (21 atoms): 42 s on 16 vCPUs (AMD EPYC).", "optB88-vdW single point of a molecule in our DFT code, with a search for lower electronic states (21 atoms): 30 s on 16 vCPUs (AMD EPYC).", "HSE06-D3(BJ) single point of a molecule in our DFT code, with a search for lower electronic states (21 atoms): 250 s on 16 vCPUs (AMD EPYC).", "rev-vdW-DF2 single point of a molecule in our DFT code, with a search for lower electronic states (11 atoms): 18 s on 8 vCPUs (AMD EPYC).", "optB88-vdW single point of a molecule in our DFT code, with a search for lower electronic states (11 atoms): 17 s on 8 vCPUs (AMD EPYC).", "HSE06-D3(BJ) single point of a molecule in our DFT code, with a search for lower electronic states (11 atoms): 21 s on 8 vCPUs (AMD EPYC).", "HSE06-D3(BJ) single point in our DFT code, with a search for lower electronic states (105 atoms): 12 s on one H200.", "rev-vdW-DF2 single points on 5 structures in our DFT code, with a search for lower electronic states (126 atoms): 316 s on 16 vCPUs (AMD EPYC).", "optB88-vdW single points on 5 structures in our DFT code, with a search for lower electronic states (126 atoms): 418 s on 16 vCPUs (Intel Xeon).", "HSE06-D3(BJ) single points on 5 structures in our DFT code, with a search for lower electronic states (126 atoms): 3,039 s on 16 vCPUs (AMD EPYC).", "r²SCAN+rVV10 force constants by finite differences in our DFT code, 13 runs (21 to 126 atoms): 139 to 2,885 s each on 16 vCPUs (AMD EPYC, Intel Xeon).", "r²SCAN+rVV10 force constants by finite differences in our DFT code (11 atoms): 708 s on 8 vCPUs (Intel Xeon)."]}